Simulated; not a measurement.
{"title": "Selective deposition: binding and first reactions of SiMe₂(nOct)(NMe₂) [(dimethylamino)dimethyl(octyl)silane] on amorphous Si₃N₄ with 4.3 NH₂ and 4.3 NH per nm²", "notation": "A star marks what is bound to the surface. Me is methyl, nOct is octyl and NMe₂ is dimethylamido.", "series": [{"series": "Selective deposition: SiMe₂(nOct)(NMe₂) [(dimethylamino)dimethyl(octyl)silane] on each surface", "what_changes": "the surface"}, {"series": "Selective deposition: each inhibitor on amorphous Si₃N₄ with 4.3 NH₂ and 4.3 NH per nm²", "what_changes": "the inhibitor"}], "method": {"slab": "The slab was cut from a glass that learned NEP potentials quenched from the melt, and that r²SCAN+rVV10 relaxed to zero stress. Its lower part is held, and the cut bonds there are capped with H. The learned PET-MAD-S 1.6 annealed both the glass and the slab's top, and r²SCAN+rVV10 then chose among several forms. The cell holds 2 copies of that patch, and the counts and areas in its description are for one. For this record DFT relaxed all but the 78 held atoms of the slab's 210 (Si₆₂N₉₂H₅₆), in a periodic cell of 14.85 by 15.68 Å at 91° (2.33 nm²) that is 32.5 Å high.", "dft": "Plane-wave PAW DFT, with a cutoff of 510 eV (around which the plane waves fade out), the Γ point alone, Gaussian smearing of 0.01 eV and a dipole correction. Each gas is one molecule in a box, at the same cutoff. Structures were converged on r²SCAN+rVV10's own forces, to 0.03 eV/Å unless a doubt says otherwise, by our optimiser, in which a learned potential only chooses the next point. Each energy is then a single point with a search for lower electronic states, magnetic ones included. The values in HSE06-D3(BJ), optB88-vdW, rev-vdW-DF2 and ωB97M-V are such single points on r²SCAN+rVV10's structures, and not those methods' own minima or saddles.", "search_for_poses": "Poses of the whole molecule were proposed by the learned potential PET-MAD-S 1.6.0 and another learned potential, from 240 starts and by brief heating. DFT relaxed 6 of the lowest. The bound state is the lowest that stayed whole, of those and of the reactions' own starts, and a lower one may exist.", "search_for_reactions": "The sorts of reaction were chosen by rule, from the molecule's groups and the face's sites. Each was searched with the potential PET-MAD (PET-MAD-S 1.6, learned from r²SCAN without spin), with D3(BJ) added, from many docked starts at a few sites of each kind and from the lowest poses, by climbing from half-made bonds and by driving them. A second search with a learned potential proposed further paths. DFT followed the likeliest paths of the likeliest sorts, going by their tops and by how firmly their products are held. A product is its own path's, and a lower one may lie at another site. A saddle has a negative curvature in DFT, and was followed down on both sides. No barrier was searched for between the gas, the bound state and a path's own start. A lower path, or another reaction altogether, may exist.", "warnings": "The optimiser's points go through the program's interface for dynamics, which can warn of a trajectory's energy whenever the search jumps to an unrelated structure. A real change of electronic state at a given structure shows against its single point, and is then listed as a doubt.", "states": "All of these are r²SCAN+rVV10's, unless a key names another method. An atom's number is its place in the cell, and a bonded neighbour is any atom within about 1.3 times the sum of the covalent radii, which at a saddle can be a mere contact. Energies count from the surface before the step, with any arriving gas far away. An imaginary wavenumber is from DFT's curvature along a direction that the optimiser's model gave, so its size is a lower limit. A slab's gap and edges are those of the whole thin slab at its k-points, surface states and underside included, so they aren't the material's own. Where a molecule has no bound empty level, its LUMO is a state of its box. The dipole is the whole cell's, and is positive where its positive end is on top. Lists of vibrations hold the other atoms still, and so can give a smaller imaginary one. Positions are those of the molecule and the atoms that hold it, with the vacuum along +z."}, "known_errors": ["This method's transition states missed our check against measurements: r²SCAN+rVV10 put 18 of 19, mostly of small molecules on silicon and metals, lower against the gas than experiments do, and was off by 0.38 eV on average (76% of their mean size, or 3.7 decades in a rate at 250 °C), and rev-vdW-DF2 by 0.30 eV (59%). A second check judged r²SCAN+rVV10's mean errors by pass marks that we fixed beforehand. Its measurements are mostly of small molecules, and its desorptions mostly of weakly bound ones, near 200 K. The 55 free-energy barriers to desorption from metals were 22% off, mostly too high, which passes, but is no better than guessing one value for all (rev-vdW-DF2 was 30% off, mostly too low, and misses). Without Au and Ag r²SCAN+rVV10's error is 32%, which would miss. The 31 on bare oxides and graphite were 18% off, which passes (rev-vdW-DF2 was 29% off, and misses). The 20 prefactors of desorption were 1.5 decades off, mostly too high, which only just passes, but is no better than guessing one value for all. The 16 free-energy barriers to a first reaction on metals were 26% off, mostly too low, which misses (rev-vdW-DF2 was 26% off, mostly too low, and misses). The 14 free-energy barriers to a layer's decomposition on metals were 51% off, mostly too high, which misses, and is no better than guessing one value for all (rev-vdW-DF2 was 50% off, and misses). The worst was four times too high, in a perfect layer that left its fragments no free site, and 3 more layers gave no value. The 10 chances that a precursor reacts at a collision were 4.2 decades off, too high in 8, which misses, and is no better than guessing one value for all (rev-vdW-DF2 was 4.0 decades off, too high in 8, and misses). About half of those references are our estimates from the dose that saturates a face, whereas the calculation is for its best site. The 12 chances that H₂ or CH₄ reacts at a collision with a metal were 1.6 decades off, too high in 12, which passes (rev-vdW-DF2 was 1.0 decades off, too high in 10, and passes). The 43 full layers' densities were 27% off, which misses. On metals the outcome was right for 42 of 43 molecules that react on heating, and 18 of 27 that leave whole, which misses. Another 5 of its slowest cases hadn't ended. No rate was checked for a precursor of Mo, Ru or Hf, on a native oxide, or for any precursor on a layer.", "In r²SCAN+rVV10, 39 bound states moved by 0.02 eV on average (1% of the binding), and by 0.2 eV at most. The tops of 34 fastest reactions moved by 0.11 eV (11% of the barrier): four were lower by 0.1 to 0.5 eV, and three were higher, the worst by 0.8 and 1.2 eV. Once a slower reaction's top fell by 0.5 eV, which made it the fastest. Both searches share their potentials and their rules for sites, so they can miss the same path.", "Outside the rates, energies are electronic ones, extrapolated to no smearing, with no zero-point, thermal or entropy terms and no spin–orbit coupling. They hold for this slab and coverage, and the slab's size wasn't varied for this case.", "The face is one ideal slab, without steps, defects or impurities other than any that its description names, and it carries one such molecule in each cell.", "These are calculated steps on ideal slabs, and no forecast of whether or where a film grows, even where the methods agree. A rule that we built on such steps called 22 of 50 published cases of selective deposition rightly (44%), where always saying “no selectivity” gets 25.", "The Si₃N₄ slab isn't in its lowest form. The values here count from the slab as it was prepared, unless they say otherwise."], "doubts": ["This is one patch of 1.2 nm² of one glass, whose sites differ from each other and from other patches'. Its top has tetrahedra that share an edge, which may be unusually reactive."], "binding": {"value": {"quantity": "adsorption energy, which is negative where it binds. With its sign turned it's the barrier to desorption, if none lies in the way of adsorption", "eV": {"r²SCAN+rVV10": -1.1, "HSE06-D3(BJ)": -1.24, "optB88-vdW": -1.34, "rev-vdW-DF2": -0.96, "ωB97M-V": -1.22}, "agreement": "The slab's 5 methods with dispersion agree on the sign, and span 0.38 eV, or 35% of r²SCAN+rVV10's value."}, "relaxed_poses_above_the_lowest_in_r²SCAN+rVV10_eV": "0.00, 0.09, 0.11, 0.12, 0.12, 0.19. These are the relaxations' own energies, before any search for a lower magnetic state.", "held_by": "1 hydrogen bond between its N and the face's H", "shortest_distances_Å": {"its N to the face's H": 2.21}, "states": {"the surface alone": {"bonded_neighbours_Å": {"H201": "N199 1.01"}, "bader_charges_e": {"H201": 0.38}, "gap_eV": {"r²SCAN+rVV10": 3.77, "HSE06-D3(BJ)": 4.4}, "band_edges_from_the_vacuum_eV": {"r²SCAN+rVV10": {"highest_filled": -4.53, "lowest_empty": -0.76}, "HSE06-D3(BJ)": {"highest_filled": -5.15, "lowest_empty": -0.75}}, "dipole_e_Å": 0.96}, "the free molecule": {"bonded_neighbours_Å": {"Si211": "N246 1.73, C212 1.87, C216 1.87, C227 1.88", "C245": "H249 1.09, H250 1.10, H248 1.10, N246 1.45", "N246": "C245 1.45, C247 1.45, Si211 1.73"}, "bader_charges_e": {"Si211": 3.01, "C245": 0.42, "N246": -1.52}, "homo_lumo_gap_eV": {"r²SCAN+rVV10": 4.69, "HSE06-D3(BJ)": 5.06}}, "the bound molecule": {"bonded_neighbours_Å": {"H201": "N199 1.02", "Si211": "N246 1.74, C212 1.87, C227 1.87, C216 1.88", "C245": "H248 1.09, H250 1.10, H249 1.10, N246 1.46", "N246": "C245 1.46, C247 1.46, Si211 1.74"}, "bader_charges_e": {"H201": 0.42, "Si211": 3.0, "C245": 0.38, "N246": -1.5, "sum over the atoms from the gas": -0.02}, "gap_eV": {"r²SCAN+rVV10": 3.78, "HSE06-D3(BJ)": 4.4}, "dipole_e_Å": 0.95}}, "vibrations": {"method": "r²SCAN+rVV10, harmonic, with imaginary wavenumbers written as negative", "moving_atoms": "C12H29NSi", "zero_point_energy_less_the_reactants_eV": 0.05, "wavenumbers_per_cm": [3099, 3098, 3095, 3093, 3090, 3079, 3074, 3064, 3046, 3042, 3038, 3025, 3018, 3015, 3012, 3012, 3003, 3002, 3002, 2996, 2992, 2991, 2981, 2980, 2972, 2967, 2962, 2925, 2899, 1514, 1507, 1503, 1494, 1493, 1489, 1485, 1484, 1475, 1473, 1471, 1468, 1463, 1459, 1455, 1448, 1447, 1439, 1435, 1391, 1383, 1380, 1367, 1338, 1336, 1335, 1325, 1320, 1294, 1287, 1284, 1268, 1263, 1248, 1244, 1206, 1193, 1178, 1169, 1130, 1126, 1085, 1074, 1071, 1059, 1052, 1043, 1018, 999, 990, 986, 922, 898, 852, 849, 825, 785, 760, 747, 737, 734, 702, 691, 676, 653, 602, 486, 449, 395, 387, 336, 318, 306, 286, 274, 243, 239, 222, 211, 204, 195, 178, 175, 166, 164, 158, 147, 138, 131, 100, 96, 84, 72, 65, 63, 55, 48, 45, 32, 23]}, "positions_Å": "N199 13.80 26.23 14.06; H201 13.57 25.31 14.42; Si211 12.87 24.66 17.52; C212 14.12 26.06 17.51; H213 15.06 25.77 17.04; H214 14.34 26.37 18.54; H215 13.73 26.93 16.98; C216 13.34 23.44 18.86; H217 12.67 22.58 18.87; H218 14.36 23.06 18.72; H219 13.30 23.90 19.85; C220 4.67 31.12 15.83; C221 5.23 29.96 16.64; C222 6.62 29.54 16.18; C223 7.18 28.36 16.97; C224 8.56 27.90 16.50; C225 9.15 26.78 17.35; C226 10.56 26.37 16.94; C227 11.15 25.31 17.89; H228 3.65 31.37 16.12; H229 4.66 30.87 14.76; H230 5.27 32.02 15.96; H231 5.26 30.22 17.70; H232 4.56 29.10 16.56; H233 6.57 29.28 15.12; H234 7.31 30.39 16.27; H235 7.24 28.63 18.04; H236 6.47 27.53 16.92; H237 9.25 28.75 16.51; H238 8.50 27.56 15.46; H239 9.16 27.10 18.40; H240 8.50 25.90 17.32; H241 11.20 27.26 16.94; H242 10.54 26.00 15.91; H243 11.19 25.72 18.90; H244 10.47 24.46 17.95; C245 14.03 23.12 15.57; N246 12.86 23.89 15.96; C247 11.64 23.20 15.55; H248 14.95 23.66 15.86; H249 14.06 22.12 16.03; H250 14.05 22.97 14.49; H251 11.46 22.27 16.11; H252 11.71 22.92 14.49; H253 10.77 23.85 15.67"}, "reactions": [{"sort": "exchange of its NMe₂ with the face's N–H", "equation": "N–H* + SiMe₂(nOct)(NMe₂) → N–SiMe₂(nOct)* + HNMe₂", "reacting_bonds": {"where_the_path's_search_began": "at an NH₂ bonded to one Si, with that group's own hydrogen", "bonds_to_form": ["H203–N246", "Si211–N199"], "bonds_to_break": ["N199–H203"], "bonds_free_to_break_or_stay": ["Si211–N246"]}, "outcome": "One saddle was found on the path.", "values": [{"quantity": "barrier, from the bound molecule to the highest saddle", "eV": {"r²SCAN+rVV10": 1.52, "HSE06-D3(BJ)": 1.55, "optB88-vdW": 1.45, "rev-vdW-DF2": 1.43, "ωB97M-V": 1.56}, "agreement": "The slab's 5 methods with dispersion span 0.13 eV, or 9% of r²SCAN+rVV10's value."}, {"quantity": "energy of the highest saddle, from the reactants apart", "eV": {"r²SCAN+rVV10": 0.42, "HSE06-D3(BJ)": 0.32, "optB88-vdW": 0.11, "rev-vdW-DF2": 0.47, "ωB97M-V": 0.34}, "agreement": "The slab's 5 methods with dispersion agree on the sign, and span 0.36 eV, or 86% of r²SCAN+rVV10's value."}, {"quantity": "reaction energy with all the products on the surface, from the reactants apart", "eV": {"r²SCAN+rVV10": -1.38, "HSE06-D3(BJ)": -1.6, "optB88-vdW": -1.65, "rev-vdW-DF2": -1.23, "ωB97M-V": -1.57}, "agreement": "The slab's 5 methods with dispersion agree on the sign, and span 0.42 eV, or 30% of r²SCAN+rVV10's value."}, {"quantity": "reaction energy with the by-product in the gas, from the reactants apart", "eV": {"r²SCAN+rVV10": -0.83, "HSE06-D3(BJ)": -1.03, "optB88-vdW": -1.03, "rev-vdW-DF2": -0.75, "ωB97M-V": -0.95}, "agreement": "The slab's 5 methods with dispersion agree on the sign, and span 0.28 eV, or 34% of r²SCAN+rVV10's value."}, {"quantity": "desorption energy of the by-product, which includes the surface's relaxation afterwards, with no barrier searched for", "eV": {"r²SCAN+rVV10": 0.55, "HSE06-D3(BJ)": 0.57, "optB88-vdW": 0.62, "rev-vdW-DF2": 0.48, "ωB97M-V": 0.62}, "agreement": "The slab's 5 methods with dispersion agree on the sign, and span 0.14 eV, or 25% of r²SCAN+rVV10's value."}], "states": [{"state": "the path's start", "is": "a minimum", "energy_eV": -0.99, "lengths_Å": {"H203–N246": 2.02, "Si211–N199": 3.78, "N199–H203": 1.03, "Si211–N246": 1.75}, "bonded_neighbours_Å": {"N199": "H201 1.01, H203 1.03, Si127 1.73", "H203": "N199 1.03", "Si211": "N246 1.75, C212 1.87, C216 1.88, C227 1.89", "N246": "C247 1.45, C245 1.45, Si211 1.75"}, "bader_charges_e": {"N199": -1.6, "H203": 0.43, "Si211": 3.0, "N246": -1.5, "sum over the atoms from the gas": 0.01}, "gap_eV": {"r²SCAN+rVV10": 3.78, "HSE06-D3(BJ)": 4.4}, "dipole_e_Å": 1.03}, {"state": "the saddle", "is": "a saddle", "energy_eV": 0.42, "lengths_Å": {"H203–N246": 1.08, "Si211–N199": 2.41, "N199–H203": 1.67, "Si211–N246": 1.9}, "angles_deg": {"N199–H203–N246": 134, "Si211–N246–H203": 90, "H203–N199–Si211": 62, "N246–Si211–N199": 71}, "imaginary_wavenumber_per_cm": 156, "bonded_neighbours_Å": {"N199": "H201 1.02, Si127 1.70", "H203": "N246 1.08", "Si211": "C212 1.87, C227 1.88, C216 1.91, N246 1.90", "N246": "H203 1.08, C245 1.47, C247 1.48, Si211 1.90"}, "bader_charges_e": {"N199": -1.78, "H203": 0.48, "Si211": 2.94, "N246": -1.36}, "gap_eV": {"r²SCAN+rVV10": 3.67, "HSE06-D3(BJ)": 4.26}, "dipole_e_Å": 1.16}, {"state": "the path's end", "is": "a minimum", "energy_eV": -1.38, "lengths_Å": {"H203–N246": 1.02, "Si211–N199": 1.75, "N199–H203": 3.68, "Si211–N246": 3.68}, "bonded_neighbours_Å": {"N199": "H201 1.02, Si127 1.73, Si211 1.75", "H203": "N246 1.02", "Si211": "N199 1.75, C212 1.86, C216 1.87, C227 1.88", "N246": "H203 1.02, C247 1.45, C245 1.46"}, "bader_charges_e": {"N199": -2.0, "H203": 0.39, "Si211": 3.01, "N246": -1.05}, "gap_eV": {"r²SCAN+rVV10": 3.81, "HSE06-D3(BJ)": 4.47}, "dipole_e_Å": 0.84}, {"state": "the surface after the step", "is": "a minimum", "lengths_Å": {"Si211–N199": 1.74}, "bonded_neighbours_Å": {"N199": "H201 1.02, Si127 1.73, Si211 1.74", "Si211": "N199 1.74, C212 1.86, C216 1.87, C227 1.88"}, "bader_charges_e": {"N199": -1.97, "Si211": 3.01}, "gap_eV": {"r²SCAN+rVV10": 3.81, "HSE06-D3(BJ)": 4.45}, "band_edges_from_the_vacuum_eV": {"r²SCAN+rVV10": {"highest_filled": -4.58, "lowest_empty": -0.77}, "HSE06-D3(BJ)": {"highest_filled": -5.2, "lowest_empty": -0.75}}, "dipole_e_Å": 0.9}, {"state": "the leaving gas", "is": "a molecule of C₂H₇N", "lengths_Å": {"H203–N246": 1.01}, "bonded_neighbours_Å": {"H203": "N246 1.01", "N246": "H203 1.01, C245 1.45, C247 1.45"}, "bader_charges_e": {"H203": 0.34, "N246": -1.03}, "homo_lumo_gap_eV": {"r²SCAN+rVV10": 5.15, "HSE06-D3(BJ)": 5.6}}], "vibrations_at_its_top": {"method": "r²SCAN+rVV10, harmonic, with imaginary wavenumbers written as negative", "moving_atoms": "C12H31N2Si", "zero_point_energy_less_the_reactants_eV": 0.07, "wavenumbers_per_cm": [3492, 3135, 3127, 3124, 3120, 3107, 3087, 3082, 3081, 3072, 3068, 3066, 3044, 3037, 3036, 3028, 3021, 3020, 3014, 3006, 3002, 2999, 2998, 2994, 2993, 2989, 2984, 2969, 2967, 2963, 2512, 1572, 1510, 1507, 1505, 1495, 1493, 1489, 1487, 1480, 1479, 1476, 1475, 1467, 1461, 1459, 1452, 1446, 1441, 1433, 1427, 1393, 1386, 1382, 1368, 1347, 1339, 1328, 1327, 1312, 1292, 1282, 1272, 1263, 1257, 1249, 1237, 1205, 1194, 1188, 1143, 1130, 1093, 1081, 1079, 1071, 1053, 1051, 1041, 1028, 1014, 1001, 980, 970, 926, 904, 900, 854, 846, 819, 788, 772, 760, 739, 736, 727, 720, 699, 660, 618, 554, 525, 476, 463, 435, 388, 381, 332, 311, 302, 287, 280, 276, 262, 235, 234, 227, 212, 207, 198, 182, 163, 149, 146, 137, 129, 119, 108, 96, 92, 83, 79, 61, 47, 34, 27, 12, -165]}, "positions_Å": {"the saddle": "Si127 14.72 10.86 12.62; N199 14.10 10.22 14.06; H201 13.56 9.37 13.92; H203 15.24 9.49 15.03; Si211 14.01 10.63 16.43; C212 14.57 12.34 15.93; H213 15.58 12.27 15.52; H214 14.60 13.03 16.78; H215 13.97 12.77 15.13; C216 14.24 10.71 18.33; H217 14.15 9.75 18.83; H218 15.18 11.17 18.63; H219 13.44 11.35 18.73; C220 4.73 14.89 16.42; C221 5.45 13.70 17.04; C222 6.84 13.50 16.45; C223 7.62 12.32 17.02; C224 8.93 12.13 16.27; C225 9.84 10.99 16.70; C226 11.27 11.24 16.22; C227 12.22 10.04 16.36; H228 3.72 15.01 16.81; H229 4.67 14.77 15.33; H230 5.27 15.83 16.62; H231 5.52 13.83 18.13; H232 4.86 12.79 16.88; H233 6.73 13.38 15.37; H234 7.43 14.42 16.60; H235 7.81 12.47 18.09; H236 7.00 11.41 16.95; H237 9.50 13.07 16.37; H238 8.73 12.01 15.20; H239 9.85 10.88 17.79; H240 9.48 10.04 16.29; H241 11.66 12.11 16.76; H242 11.24 11.54 15.17; H243 12.01 9.52 17.30; H244 12.01 9.33 15.55; C245 16.65 9.55 16.66; N246 15.32 9.30 16.09; C247 14.84 7.93 16.38; H248 16.98 10.55 16.39; H249 16.62 9.46 17.74; H250 17.36 8.83 16.24; H251 14.57 7.84 17.43; H252 15.63 7.22 16.15; H253 13.97 7.72 15.76", "the surface after the step": "Si127 14.77 10.88 12.56; N199 14.12 10.11 13.97; H201 13.94 9.13 13.78; Si211 14.42 10.34 15.67; C212 15.23 12.01 15.92; H213 16.24 11.99 15.51; H214 15.31 12.23 16.99; H215 14.69 12.83 15.44; C216 15.57 8.99 16.29; H217 15.15 8.00 16.09; H218 16.54 9.06 15.79; H219 15.74 9.07 17.36; C220 4.97 14.54 16.67; C221 5.79 13.38 17.22; C222 7.16 13.28 16.55; C223 8.09 12.24 17.17; C224 9.40 12.14 16.42; C225 10.42 11.15 16.96; C226 11.76 11.27 16.23; C227 12.80 10.22 16.61; H228 3.96 14.56 17.11; H229 4.87 14.46 15.59; H230 5.45 15.50 16.90; H231 5.92 13.49 18.30; H232 5.25 12.44 17.08; H233 7.01 13.05 15.49; H234 7.65 14.26 16.59; H235 8.28 12.50 18.22; H236 7.59 11.26 17.20; H237 9.86 13.13 16.39; H238 9.20 11.87 15.37; H239 10.57 11.31 18.04; H240 10.04 10.13 16.85; H241 12.16 12.28 16.41; H242 11.55 11.23 15.16; H243 13.01 10.27 17.69; H244 12.38 9.22 16.43"}}], "rates": {"about": "Rates are by transition-state theory, from each named method's energies on r²SCAN+rVV10's structures, with a value for each temperature. The spread is the range of the methods' logarithms. rev-vdW-DF2 and optB88-vdW are close kin, so their agreement shows little. Gases are ideal, with their translation, rigid rotation, symmetry number and spin. Calculated vibrations are r²SCAN+rVV10's harmonic ones, of the whole molecule and of the surface's light atoms that it engages. A small imaginary one counts as real, and any under 50 cm⁻¹ is raised to that. Every site is taken to cover 0.2 nm², to match the calculated one, to ignore its neighbours and to trap each molecule that strikes it while it's empty. Desorption follows from that by detailed balance. “At once” marks a constant over kT/h, about 10¹³ s⁻¹, where this theory fails and no spread is given. A reaction's rate is how fast an unreacted site is converted for good, if that were its only reaction. A product can fall back until its by-product leaves, or until a further step uses it up, which is assumed to take a second. Only the time that a site spends unreacted is counted, so a rate can exceed that step's. The rate includes the wait for a molecule, so it can't exceed the collisions, and methods that all reach that limit may still differ on the barrier. Tunnelling, other conformers and a weakly bound molecule's free gliding are left out, so the spread isn't the whole error. These are single steps on an ideal face, and not rates of growth.", "celsius": [150, 250, 350, 450], "gas_pressure_Pa": 10, "log10_collisions_with_a_site_per_second": [4.2, 4.2, 4.2, 4.1], "the_whole_molecule": {"vibrations": "calculated", "entropy_of_adsorption_J_per_mol_K_at_250_C_and_1_bar": -233, "desorption": {"log10_prefactor_per_second_at_250_C": 20.2, "arrhenius_activation_energy_eV_at_250_C": {"r²SCAN+rVV10": 0.99, "rev-vdW-DF2": 0.85, "optB88-vdW": 1.23, "HSE06-D3(BJ)": 1.13, "ωB97M-V": 1.12}, "log10_rate_constant_per_second": {"r²SCAN+rVV10": [8.3, 10.6, 12.1, "at once"], "rev-vdW-DF2": [10.0, 12.0, "at once", "at once"], "optB88-vdW": [5.5, 8.3, 10.2, 11.5], "HSE06-D3(BJ)": [6.6, 9.2, 11.0, 12.2], "ωB97M-V": [6.9, 9.4, 11.1, 12.3], "spread": [4.5, 3.7, null, null]}}, "log10_share_of_sites_taken_if_it_did_not_react": {"r²SCAN+rVV10": [-4.1, -6.4, -8.0, -9.1], "rev-vdW-DF2": [-5.7, -7.8, -9.1, -10.0], "optB88-vdW": [-1.2, -4.1, -6.0, -7.4], "HSE06-D3(BJ)": [-2.4, -5.1, -6.8, -8.1], "ωB97M-V": [-2.6, -5.2, -7.0, -8.2], "spread": [4.5, 3.7, 3.1, 2.6]}}, "reactions": [{"equation": "N–H* + SiMe₂(nOct)(NMe₂) → N–SiMe₂(nOct)* + HNMe₂", "vibrations": "calculated", "over_its_transition_state_from_the_bound_molecule": {"log10_prefactor_per_second_at_250_C": 11.2, "arrhenius_activation_energy_eV_at_250_C": {"r²SCAN+rVV10": 1.51, "rev-vdW-DF2": 1.42, "optB88-vdW": 1.45, "HSE06-D3(BJ)": 1.55, "ωB97M-V": 1.56}, "log10_rate_constant_per_second": {"r²SCAN+rVV10": [-6.8, -3.3, -1.0, 0.7], "rev-vdW-DF2": [-5.7, -2.5, -0.3, 1.3], "optB88-vdW": [-6.0, -2.7, -0.5, 1.1], "HSE06-D3(BJ)": [-7.2, -3.7, -1.3, 0.4], "ωB97M-V": [-7.3, -3.8, -1.4, 0.3], "spread": [1.6, 1.3, 1.1, 1.0]}}, "log10_reverse_rate_constant_per_second": {"r²SCAN+rVV10": [-9.3, -5.3, -2.6, -0.6], "rev-vdW-DF2": [-8.1, -4.3, -1.7, 0.2], "optB88-vdW": [-8.9, -4.9, -2.3, -0.3], "HSE06-D3(BJ)": [-10.7, -6.4, -3.5, -1.4], "ωB97M-V": [-10.6, -6.3, -3.4, -1.3], "spread": [2.6, 2.1, 1.8, 1.6]}, "desorption_of_its_by_product": {"log10_prefactor_per_second_at_250_C": 16.9, "arrhenius_activation_energy_eV_at_250_C": {"r²SCAN+rVV10": 0.43, "optB88-vdW": 0.5, "HSE06-D3(BJ)": 0.45, "ωB97M-V": 0.5}, "log10_rate_constant_per_second": {"r²SCAN+rVV10": [11.8, 12.8, "at once", "at once"], "rev-vdW-DF2": [12.7, "at once", "at once", "at once"], "optB88-vdW": [11.0, 12.2, 12.9, "at once"], "HSE06-D3(BJ)": [11.6, 12.6, "at once", "at once"], "ωB97M-V": [11.0, 12.2, 12.9, "at once"], "spread": [1.7, null, null, null]}}, "log10_chance_that_a_colliding_molecule_reacts_before_it_leaves": {"r²SCAN+rVV10": [-15.1, -14.0, -13.1, -12.5], "rev-vdW-DF2": [-15.7, -14.4, -13.5, -12.9], "optB88-vdW": [-11.5, -11.0, -10.7, -10.4], "HSE06-D3(BJ)": [-13.9, -13.0, -12.3, -11.8], "ωB97M-V": [-14.2, -13.2, -12.5, -12.0], "spread": [4.2, 3.4, 2.8, 2.5]}, "log10_rate_per_site_per_second": {"r²SCAN+rVV10": [-10.9, -9.8, -9.0, -8.4], "rev-vdW-DF2": [-11.5, -10.2, -9.4, -8.8], "optB88-vdW": [-7.3, -6.8, -6.5, -6.3], "HSE06-D3(BJ)": [-9.6, -8.8, -8.1, -7.7], "ωB97M-V": [-9.9, -9.0, -8.4, -7.9], "spread": [4.2, 3.4, 2.9, 2.5]}}]}, "run_times": ["placing of the adsorbate's starts, by geometry alone: 20 s on 4 vCPUs (Intel Xeon).", "relaxations with a learned potential, and not DFT, 2 runs (253 atoms): 2 to 94 s each on one shared H100.", "anneals by molecular dynamics, and relaxations with a learned potential, and not DFT, 2 runs (243 to 253 atoms): 48 to 108 s each on one shared H100.", "search for poses with the learned potential PET-MAD-S 1.6.0 and D3 (253 atoms): 3,958 s on 16 vCPUs (Intel Xeon).", "r²SCAN+rVV10 relaxation, with the learned potential PET-MAD choosing the steps, 10 runs (210 to 253 atoms): 51 to 429 s each on 16 vCPUs (AMD EPYC, Intel Xeon).", "r²SCAN+rVV10 single point, with a search for lower electronic states, 8 runs (210 to 253 atoms): 93 to 258 s each on 16 vCPUs (AMD EPYC, Intel Xeon).", "r²SCAN+rVV10 relaxation of a molecule in the DFT code, with the learned potential PET-MAD choosing the steps (43 atoms): 51 s on 16 vCPUs (AMD EPYC).", "r²SCAN+rVV10 single point of a molecule in the DFT code, with a search for lower electronic states (43 atoms): 42 s on 16 vCPUs (AMD EPYC).", "search for the step's paths with the learned potential PET-MAD and D3(BJ) (253 atoms): 5,792 s on 32 vCPUs (Intel Xeon).", "first guesses at the step's saddles with the learned potential PET-MAD and D3(BJ) (253 atoms): 939 s on 16 vCPUs (Intel Xeon).", "searches for saddles and their ends with a learned potential, and not DFT, 3 runs (253 atoms): 33 to 206 s each on one shared H100.", "turning groups about their bonds, with no energies: 6 s on 4 vCPUs (Intel Xeon).", "checks of the proposed structures with the learned potential PET-MAD and D3(BJ) (253 atoms): 603 s on 8 vCPUs (AMD EPYC).", "r²SCAN+rVV10 search for saddles and their ends in the DFT code, with the learned potential PET-MAD choosing the steps (253 atoms): 3,188 s on 32 vCPUs (Intel Xeon).", "r²SCAN+rVV10 relaxation of a molecule in the DFT code, with the learned potential PET-MAD choosing the steps (10 atoms): 31 s on 8 vCPUs (Intel Xeon).", "r²SCAN+rVV10 single point of a molecule in the DFT code, with a search for lower electronic states (10 atoms): 67 s on 8 vCPUs (Intel Xeon).", "rev-vdW-DF2 single point of a molecule in the DFT code, with a search for lower electronic states (43 atoms): 73 s on 16 vCPUs (Intel Xeon).", "optB88-vdW single point of a molecule in the DFT code, with a search for lower electronic states (43 atoms): 114 s on 16 vCPUs (Intel Xeon).", "HSE06-D3(BJ) single point of a molecule in the DFT code, with a search for lower electronic states (43 atoms): 208 s on 16 vCPUs (Intel Xeon).", "ωB97M-V single point of a molecule in the DFT code, with a search for lower electronic states (43 atoms): 550 s on 16 vCPUs (Intel Xeon).", "rev-vdW-DF2 single point of a molecule in the DFT code, with a search for lower electronic states (10 atoms): 22 s on 8 vCPUs (Intel Xeon).", "optB88-vdW single point of a molecule in the DFT code, with a search for lower electronic states (10 atoms): 21 s on 8 vCPUs (Intel Xeon).", "HSE06-D3(BJ) single point of a molecule in the DFT code, with a search for lower electronic states (10 atoms): 35 s on 8 vCPUs (Intel Xeon).", "ωB97M-V single point of a molecule in the DFT code, with a search for lower electronic states (10 atoms): 76 s on 8 vCPUs (Intel Xeon).", "rev-vdW-DF2 single point, with a search for lower electronic states, 2 runs (210 to 253 atoms): 82 to 101 s each on 16 vCPUs (AMD EPYC).", "optB88-vdW single point, with a search for lower electronic states, 2 runs (210 to 253 atoms): 79 to 84 s each on 16 vCPUs (AMD EPYC).", "HSE06-D3(BJ) single point, with a search for lower electronic states, 2 runs (210 to 253 atoms): 444 to 659 s each on 16 vCPUs (AMD EPYC).", "a run of the DFT code that needed more memory, 3 runs (210 to 253 atoms): 631 to 779 s each on 16 vCPUs (AMD EPYC).", "ωB97M-V single point, with a search for lower electronic states (210 atoms): 55 s on one H200.", "rev-vdW-DF2 single points on 4 structures in the DFT code, with a search for lower electronic states (253 atoms): 1,452 s on 16 vCPUs (Intel Xeon).", "optB88-vdW single points on 4 structures in the DFT code, with a search for lower electronic states (253 atoms): 429 s on 16 vCPUs (Intel Xeon).", "HSE06-D3(BJ) single points on 4 structures in the DFT code, with a search for lower electronic states (253 atoms): 5,692 s on 16 vCPUs (Intel Xeon).", "ωB97M-V single points on 4 structures in the DFT code, with a search for lower electronic states (253 atoms): 9,456 s on 32 vCPUs (Intel Xeon).", "r²SCAN+rVV10 force constants by finite differences in the DFT code, 26 runs (43 to 253 atoms): 417 to 2,913 s each on 16 vCPUs (AMD EPYC, Intel Xeon).", "ωB97M-V single point, with a search for lower electronic states (253 atoms): 3,592 s on 32 vCPUs (Intel Xeon).", "r²SCAN+rVV10 force constants by finite differences in the DFT code (10 atoms): 1,084 s on 8 vCPUs (Intel Xeon)."]}